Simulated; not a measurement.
{"material": "amorphous SiO₂/largely crystalline HfO₂ with an oxide layer of 50% Tb and 50% W", "family": "dipole layers between amorphous silica and largely crystalline hafnia", "design": {"dopant": "W", "codopant": "Tb", "share": 50}, "added_cations_1e14_per_cm2": {"Tb": 3.63, "W": 3.63}, "method": "Learned potentials made this structure. NEP89 quenched the two films, and PET-MAD relaxed them, and then, with every mass set to 25 u, melted the middle of the stack at 5000 K, held it at 3200 K for 4.5 ps, cooled it to 1400 K in 9 ps and then to 100 K, and relaxed it. r²SCAN in our DFT code at 500 eV (PAW, Γ point, dipole correction) then relaxed it for up to 12 steps, towards 0.12 eV/Å. Atoms tagged 0 stayed where the potentials put them, and those tagged 2 moved as one body. The undoped stacks' and crystalline oxides' values were calculated beforehand in our DFT code, with the same PAW files. A threshold shift is the vacuum step of a blank, which is the same stack with a layer of HfO₂, less this stack's. The learned potential is poor for open 4f shells, so it melted Y in place of Tb, and only the DFT relaxation tells the two apart. There Tb is trivalent, with its 4f electrons held in the core, so their levels are left out of the gap.", "check_against_measurements": "This method missed its check: for six elements, differences between mean shifts were 0.32 V off, where 0.25 was allowed and predicting no change gives 0.44. That supports a large change's direction, and not its size. The other quantities are unchecked. No measured shift was compared for Tb. No measured shift was compared for W.", "limits": "There is no silicon channel, gate metal or fixed charge, and the layer was put at the interface by hand. The potentials have no explicit long-range electrostatics. PET-MAD's energies favour large dipoles more than r²SCAN's do, so it probably exaggerates differences between layers. The slab's free faces can set its gap. The melt's height is fixed by an assumed volume for each oxide, which the added thickness mostly repeats.", "note": "This is one small glass. Its step scatters from glass to glass by 0.6 to 1.2 V, depending on the layer, so only the mean of many is a prediction. A state's shares are as our DFT code divides it among the atoms, and another division would give other shares.", "caution": "Some of these results are doubtful; see the notes after them.", "zero_of_the_shifts": "The blank only adds HfO₂ to HfO₂, which should shift nothing, yet its vacuum step lies 0.26 ± 0.05 V from that of the stack with no layer, for an unknown cause. So the zero of these shifts is unsure by about that much, and those from the blank were mostly more negative than the measured ones. This layer's mean shift is negative from the blank and positive from the stack with no layer, so the calculation doesn't show which way it moves a threshold.", "threshold_shift_of_all_cells_V": {"mean": -0.208, "standard_error": 0.063, "cells": 125, "mean_from_the_stack_with_no_layer": 0.048}, "r2SCAN": {"vacuum_step_hafnia_less_silica_eV": -1.235, "slab_gap_eV": 2.818, "highest_filled_state_shares": {"Si": 0.03, "O": 0.95, "Hf": 0.0, "Tb": 0.01, "W": 0.0}, "lowest_empty_state_shares": {"Si": 0.01, "O": 0.4, "Hf": 0.01, "Tb": 0.0, "W": 0.58}, "threshold_shift_V": -0.245, "largest_force_left_eV_per_angstrom": 0.1, "dopants": {"Tb": {"effective_coordination_number": 5.38, "oxygen_bond_angstrom": 2.287, "share_of_its_oxygens_on_Si": 0.53, "share_of_its_oxygens_on_Hf": 0.24}, "W": {"effective_coordination_number": 4.52, "oxygen_bond_angstrom": 1.829, "share_of_its_oxygens_on_Si": 0.17, "share_of_its_oxygens_on_Hf": 0.5}}, "Si_O_Si_bridges": 43, "oxygens_on_one_Si": 10, "O_O_bonds": 0}, "structure_from_the_learned_potentials": {"cell_angstrom": [10.5, 10.5, 30.0], "elements": "Si O Si O O O O O O Si O O Si O O O Si O O O Si O O O Si O O O O O Si O Si Si Si Si Si Si O O O O O Si Si O O O Si O O Si O Si Si O O Si O Si O O O O Si O O O O O Si O O Hf O O O O O O O O Hf Hf O Hf O O Hf O O O O O O O O O Hf Hf Hf Hf Hf Hf Hf O Hf O O O O O Hf Hf Hf Hf O O O Hf O O O Hf O O O Hf O O O O O Hf Hf O O O O Hf O Hf O O O O O Tb W O O W O O O Tb Tb W O W O O O O O O O Tb O O", "tags": "00101001100001000111111100000101000011100011011011010110011001000110111021122122111211212121211222121211122111121121221122221122221212211212122111111111111111111111111111", "positions_angstrom": [[4.132, 8.754, 6.028], [2.688, 8.373, 5.326], [2.258, 8.898, 12.852], [7.721, 10.191, 6.39], [10.051, 6.057, 12.3], [3.812, 10.216, 6.636], [1.936, 1.716, 6.147], [3.734, 9.005, 12.23], [5.93, 8.752, 10.821], [5.612, 3.394, 6.74], [0.353, 2.418, 8.237], [10.269, 0.332, 6.743], [8.254, 7.881, 8.564], [9.159, 2.74, 10.435], [8.756, 3.938, 7.999], [3.432, 5.638, 8.447], [9.342, 2.672, 8.83], [2.12, 1.584, 11.072], [7.661, 10.459, 15.11], [4.288, 2.608, 10.32], [4.336, 8.992, 10.734], [6.359, 4.129, 10.812], [6.729, 1.689, 10.295], [1.455, 6.258, 10.176], [0.407, 1.832, 6.698], [3.043, 1.366, 8.416], [9.001, 9.326, 8.547], [4.945, 4.82, 6.317], [0.233, 7.231, 5.648], [1.964, 5.011, 12.56], [9.237, 6.753, 6.086], [3.517, 7.905, 9.849], [8.638, 3.799, 6.372], [2.546, 6.866, 9.071], [3.883, 5.871, 6.892], [1.753, 7.31, 6.174], [1.154, 6.174, 11.786], [5.825, 4.813, 12.171], [4.097, 10.468, 10.183], [9.83, 2.774, 5.871], [2.514, 5.866, 5.996], [5.71, 3.415, 8.344], [8.03, 2.193, 12.723], [1.557, 1.17, 12.541], [7.04, 8.724, 6.17], [6.922, 4.712, 13.368], [2.672, 1.114, 13.769], [8.46, 1.379, 8.352], [5.791, 2.943, 9.891], [1.204, 10.06, 12.384], [4.424, 7.41, 6.916], [9.162, 7.17, 13.355], [5.634, 8.903, 5.366], [6.851, 7.489, 11.243], [8.096, 1.636, 11.19], [9.16, 6.843, 7.709], [8.917, 5.226, 5.659], [3.332, 1.368, 10.003], [7.862, 7.234, 9.983], [3.354, 1.25, 6.848], [6.888, 8.104, 7.692], [7.847, 7.648, 12.506], [7.098, 3.296, 6.075], [4.581, 2.198, 6.336], [8.854, 0.055, 7.502], [2.458, 3.847, 14.752], [4.406, 4.167, 12.659], [1.863, 7.658, 7.793], [8.801, 6.169, 14.594], [5.751, 6.374, 11.678], [3.237, 4.816, 13.633], [8.114, 7.74, 5.424], [9.258, 1.631, 24.619], [7.122, 1.798, 19.302], [7.339, 5.411, 17.116], [6.449, 1.628, 24.669], [9.259, 5.133, 24.617], [8.156, 8.626, 20.948], [1.519, 3.38, 22.858], [4.015, 8.629, 24.62], [2.93, 8.623, 21.057], [8.203, 5.165, 20.984], [1.647, 8.714, 19.419], [0.054, 10.378, 24.246], [2.484, 9.029, 14.434], [4.3, 3.411, 20.536], [4.01, 1.636, 24.615], [5.477, 5.116, 20.77], [7.887, 1.63, 23.146], [5.491, 1.497, 20.467], [4.051, 6.879, 22.66], [0.197, 1.858, 13.023], [9.265, 8.631, 24.62], [2.959, 10.338, 19.125], [5.788, 6.842, 18.982], [4.006, 5.133, 24.621], [6.448, 5.129, 24.671], [4.044, 3.386, 22.66], [7.001, 5.191, 19.225], [5.304, 6.88, 24.246], [7.02, 8.539, 19.118], [2.638, 5.131, 23.144], [9.757, 3.468, 20.581], [9.6, 6.962, 20.587], [4.358, 6.872, 20.459], [6.77, 3.38, 22.857], [0.056, 6.88, 24.242], [8.372, 3.394, 19.082], [0.387, 7.165, 18.778], [8.196, 1.662, 21.047], [0.178, 1.584, 20.73], [9.296, 3.379, 22.663], [1.567, 5.397, 18.963], [1.611, 1.526, 19.203], [7.886, 5.13, 23.146], [4.232, 10.398, 20.625], [9.298, 10.378, 22.662], [1.2, 5.13, 24.668], [7.995, 10.479, 19.11], [9.51, 10.4, 20.539], [1.199, 1.629, 24.673], [6.456, 8.631, 24.672], [6.773, 10.379, 22.854], [5.299, 3.38, 24.244], [4.878, 10.051, 15.403], [5.14, 4.05, 16.273], [6.774, 6.881, 22.86], [5.306, 10.378, 24.244], [1.523, 10.38, 22.858], [4.049, 10.377, 22.663], [0.234, 8.675, 20.883], [9.299, 6.881, 22.66], [3.493, 2.582, 18.734], [2.642, 8.631, 23.146], [2.635, 1.63, 23.147], [2.958, 5.001, 20.695], [0.237, 5.321, 20.646], [1.525, 6.882, 22.852], [8.328, 6.865, 19.032], [0.05, 3.379, 24.246], [9.853, 8.507, 13.844], [7.891, 8.63, 23.147], [1.206, 8.628, 24.669], [5.445, 8.804, 20.467], [2.916, 7.033, 19.047], [0.245, 5.06, 17.241], [2.598, 4.562, 17.338], [9.178, 3.929, 13.304], [6.682, 9.33, 16.088], [4.021, 5.961, 14.411], [6.303, 7.878, 15.166], [3.17, 0.052, 15.294], [6.155, 1.594, 17.382], [1.619, 7.531, 12.433], [3.743, 1.768, 16.126], [6.1, 5.7, 15.201], [9.246, 0.069, 13.355], [4.739, 2.698, 17.292], [8.04, 8.526, 17.075], [1.269, 3.789, 16.22], [2.211, 10.197, 16.67], [0.92, 3.431, 19.326], [8.651, 0.147, 11.344], [1.187, 2.221, 17.031], [5.825, 9.502, 17.729], [5.74, 3.533, 18.912], [0.404, 10.336, 18.966], [9.128, 6.516, 16.86], [10.29, 3.754, 15.116], [2.897, 1.688, 21.012]]}, "structure_after_r2SCAN": {"cell_angstrom": [10.5, 10.5, 30.0], "elements": "Si O Si O O O O O O Si O O Si O O O Si O O O Si O O O Si O O O O O Si O Si Si Si Si Si Si O O O O O Si Si O O O Si O O Si O Si Si O O Si O Si O O O O Si O O O O O Si O O Hf O O O O O O O O Hf Hf O Hf O O Hf O O O O O O O O O Hf Hf Hf Hf Hf Hf Hf O Hf O O O O O Hf Hf Hf Hf O O O Hf O O O Hf O O O Hf O O O O O Hf Hf O O O O Hf O Hf O O O O O Tb W O O W O O O Tb Tb W O W O O O O O O O Tb O O", "tags": "00101001100001000111111100000101000011100011011011010110011001000110111021122122111211212121211222121211122111121121221122221122221212211212122111111111111111111111111111", "positions_angstrom": [[4.132, 8.754, 6.028], [2.688, 8.373, 5.326], [2.244, 9.059, 12.889], [7.721, 10.191, 6.39], [10.126, 6.154, 12.269], [3.812, 10.216, 6.636], [1.936, 1.716, 6.147], [3.692, 9.156, 12.211], [5.924, 8.789, 10.854], [5.612, 3.394, 6.74], [0.353, 2.418, 8.237], [10.269, 0.332, 6.743], [8.254, 7.881, 8.564], [9.175, 2.772, 10.426], [8.756, 3.938, 7.999], [3.432, 5.638, 8.447], [9.342, 2.672, 8.83], [2.205, 1.596, 11.097], [7.762, 10.872, 14.861], [4.339, 2.604, 10.33], [4.328, 9.016, 10.731], [6.428, 4.164, 10.723], [6.755, 1.686, 10.297], [1.423, 6.316, 10.139], [0.407, 1.832, 6.698], [3.043, 1.366, 8.416], [9.001, 9.326, 8.547], [4.945, 4.82, 6.317], [0.233, 7.231, 5.648], [2.168, 5.303, 12.502], [9.237, 6.753, 6.086], [3.528, 7.884, 9.883], [8.638, 3.799, 6.372], [2.546, 6.866, 9.071], [3.883, 5.871, 6.892], [1.753, 7.31, 6.174], [1.212, 6.342, 11.754], [5.955, 4.837, 12.101], [4.135, 10.464, 10.096], [9.83, 2.774, 5.871], [2.514, 5.866, 5.996], [5.71, 3.415, 8.344], [8.109, 2.17, 12.691], [1.637, 1.343, 12.594], [7.04, 8.724, 6.17], [7.083, 4.713, 13.245], [2.705, 1.277, 13.857], [8.46, 1.379, 8.352], [5.831, 2.944, 9.876], [1.173, 10.251, 12.518], [4.424, 7.41, 6.916], [9.222, 7.24, 13.297], [5.634, 8.903, 5.366], [6.904, 7.567, 11.235], [8.136, 1.642, 11.161], [9.16, 6.843, 7.709], [8.917, 5.226, 5.659], [3.38, 1.375, 9.99], [7.879, 7.246, 9.979], [3.354, 1.25, 6.848], [6.888, 8.104, 7.692], [7.957, 7.814, 12.442], [7.098, 3.296, 6.075], [4.581, 2.198, 6.336], [8.854, 0.055, 7.502], [2.698, 4.12, 14.653], [4.528, 4.246, 12.599], [1.863, 7.658, 7.793], [8.78, 6.213, 14.461], [5.875, 6.413, 11.684], [3.456, 5.065, 13.534], [8.114, 7.74, 5.424], [9.687, 2.299, 24.34], [7.534, 2.435, 19.05], [7.602, 5.961, 16.914], [6.878, 2.296, 24.39], [9.688, 5.801, 24.337], [8.572, 9.264, 20.676], [1.948, 4.048, 22.578], [4.443, 9.297, 24.341], [3.333, 9.285, 20.734], [8.622, 5.802, 20.719], [2.077, 9.392, 18.996], [0.482, 11.046, 23.966], [2.486, 9.2, 14.467], [4.701, 4.059, 20.257], [4.438, 2.304, 24.336], [5.88, 5.724, 20.494], [8.316, 2.298, 22.867], [5.889, 2.14, 20.193], [4.479, 7.547, 22.381], [0.275, 2.081, 12.976], [9.694, 9.299, 24.34], [3.372, 11.082, 18.878], [6.179, 7.471, 18.756], [4.435, 5.801, 24.341], [6.877, 5.797, 24.391], [4.473, 4.054, 22.381], [7.371, 5.791, 18.973], [5.732, 7.548, 23.966], [7.411, 9.154, 18.891], [3.067, 5.799, 22.865], [10.147, 4.149, 20.317], [10.023, 7.633, 20.285], [4.726, 7.515, 20.179], [7.198, 4.048, 22.577], [0.485, 7.548, 23.962], [8.771, 4.03, 18.812], [0.782, 7.817, 18.435], [8.592, 2.316, 20.772], [0.562, 2.248, 20.522], [9.724, 4.047, 22.383], [1.939, 6.068, 18.662], [1.985, 2.2, 19.033], [8.315, 5.798, 22.866], [4.644, 11.034, 20.365], [9.727, 11.046, 22.382], [1.629, 5.798, 24.388], [8.372, 11.095, 18.846], [9.924, 11.044, 20.254], [1.628, 2.297, 24.394], [6.884, 9.299, 24.392], [7.202, 11.047, 22.574], [5.728, 4.048, 23.964], [4.988, 10.202, 15.108], [5.38, 4.25, 15.89], [7.203, 7.549, 22.58], [5.735, 11.046, 23.965], [1.951, 11.048, 22.578], [4.478, 11.045, 22.384], [0.653, 9.336, 20.521], [9.728, 7.549, 22.38], [3.833, 3.279, 18.477], [3.07, 9.299, 22.867], [3.064, 2.298, 22.867], [3.367, 5.673, 20.404], [0.649, 6.004, 20.374], [1.954, 7.55, 22.572], [8.712, 7.467, 18.751], [0.478, 4.047, 23.967], [9.884, 8.51, 14.004], [8.32, 9.298, 22.868], [1.635, 9.296, 24.39], [5.858, 9.452, 20.222], [3.323, 7.671, 18.742], [0.454, 5.571, 17.038], [2.833, 5.204, 17.017], [9.283, 3.966, 13.209], [6.884, 9.711, 15.884], [4.273, 6.249, 14.192], [6.605, 8.201, 15.016], [3.314, 0.19, 15.334], [6.543, 2.034, 17.188], [1.517, 7.786, 12.321], [3.993, 1.859, 16.16], [6.407, 6.006, 14.998], [9.384, 0.156, 13.274], [5.059, 3.026, 17.071], [8.33, 9.1, 16.849], [1.487, 4.252, 16.087], [2.578, 10.08, 16.796], [1.313, 4.102, 19.102], [8.746, 0.168, 11.265], [1.498, 2.682, 16.912], [6.061, 9.993, 17.498], [6.118, 4.098, 18.577], [0.784, 11.041, 18.691], [9.425, 7.087, 16.542], [10.546, 4.104, 14.965], [3.316, 2.366, 20.769]]}, "notes_on_the_results": {"known_limit": "Where our DFT code holds a lanthanide's 4f shell in the core, it uses pslibrary's PAW files with an added f projector. That projector was set by agreement with VASP, so a repeat in VASP isn't wholly independent. "}, "run_times": ["melt and quench of 2 cells with the learned potential PET-MAD, 64 runs (170 atoms): 2,822 to 5,839 s each on 4 vCPUs (AMD EPYC, Intel Xeon).", "r²SCAN relaxation in our DFT code, 128 runs (170 atoms): 163 to 1,241 s each on 16 vCPUs (AMD EPYC, Intel Xeon).", "HSE06 single point in our DFT code, 3 runs (170 atoms): 606 to 1,069 s each on 16 vCPUs (AMD EPYC, Intel Xeon)."]}